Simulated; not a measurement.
{"formula": "Rb2FeI4", "space_group": "P2_1", "property": "magnetic ground state among collinear orders", "method": {"name": "r²SCAN+U+rVV10 (U = 2.5 eV on Fe)", "program": "dft", "known_error": "On oxides and halides with a U in our tests, it told rightly whether a magnet has a net moment or is an antiferromagnet in 158 of 184, missed measured ordered moments by 0.3 μB on average, and gave an order to 10 of 11 that really have none. Its competing phases and elements may have used one too. Put on one zero, their energies agreed within 0.13 meV per atom in nine of ten, but about one magnetic run in fifty ended in another state."}, "notes": ["The moments are spins alone, and a site's is that within a sphere whose radius is about 0.4 of its atom's shortest bond.", "A label such as I2 counts that element's sites, in the structure's order.", "The values with spin–orbit coupling rest on a further run, with no atom moved and the spins started along c. All the others leave it out.", "In our tests on five chlorides and bromides, the gap in r²SCAN with a U was up to 1.5 eV too narrow.", "With spin–orbit coupling a gap in r²SCAN+U+rVV10 is usually too narrow, so it needn't be nearer the real one than the gap without."], "caution": "Some of these results are doubtful; see the notes after them.", "structure": {"cell": {"a": 7.684, "b": 8.155, "c": 10.189, "beta": 109.64}, "sites": [["Rb", "2a", 0.202, 0, 0.0432], ["Rb", "2a", 0.2796, -0.0058, 0.5785], ["Fe", "2a", 0.2106, 0.5207, 0.7917], ["I", "2a", 0.0008, 0.7548, 0.2684], ["I", "2a", 0.0329, 0.2656, 0.2756], ["I", "2a", 0.3826, 0.5432, 0.0655], ["I", "2a", 0.4169, 0.5263, 0.63]], "relaxed_in": "r²SCAN+U+rVV10 (U = 2.5 eV on Fe)", "starting_structure": "a calculated one from the Materials Project"}, "values": {"magnetic_order": "antiferromagnetic", "kind_of_order_is_decided_in_this_method": true, "net_moment_μB_per_formula_unit": 0.0, "site_moments_μB": {"Fe": [3.58, -3.58], "I2": [0.03, -0.03]}, "with_spin_orbit": {"sizes_of_spin_moments_μB": {"Fe": 3.57}}, "without_it_on_the_same_k_points": {"sizes_of_spin_moments_μB": {"Fe": 3.58}}, "list_of_orders": [{"order": "spins opposed in half of the Fe–Fe pairs at 6.46 Å, half at 7.04 Å and half at 7.37 Å", "energy_meV_per_magnetic_atom": -1.2}, {"order": "spins opposed in none of the Fe–Fe pairs at 6.46 Å, all at 7.04 Å and all at 7.37 Å", "energy_meV_per_magnetic_atom": -1.1}, {"order": "the ground state's order (spins opposed in all of the Fe–Fe pairs at 6.46 Å, all at 7.04 Å and all at 7.37 Å)", "energy_meV_per_magnetic_atom": -1.0}, {"order": "spins opposed in none of the Fe–Fe pairs at 6.46 Å, none at 7.04 Å and all at 7.37 Å", "energy_meV_per_magnetic_atom": -0.7}, {"order": "parallel spins", "energy_meV_per_magnetic_atom": 0}]}, "ground_state": {"method": "r²SCAN+U+rVV10", "program": "dft", "energy_above_hull_meV_per_atom": 0}, "notes_on_the_results": {"notes": ["By their coarse meshes of k-points, the list's energies can be several meV off.", "Spins are opposed in all of the Fe–Fe pairs at 6.46 Å and in all at 7.04 Å. The spins form alternating (010) layers, 4.1 Å apart. With its spins parallel, the net moment is 4.00 μB per formula unit, which counts the spin outside the spheres too.", "This is the lowest state found from ten collinear starts. The list's distances and energies, per Fe, are from rougher runs with fewer k-points, on the structure relaxed from parallel spins. With the full k-points, and relaxed only where that promised a gain, this state lies 1.0 meV per Fe below parallel spins. Relaxing this order promised next to no gain, so its structure is the one to which the parallel start relaxed. The order that is lowest in the list has no final run to set against this one, so the pattern of the opposed spins is in doubt. The list leaves out further states, from −0.6 up.", "The electrons with a U may settle in several states, and this is the lowest that a search found in this cell."]}}